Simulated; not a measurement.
{"formula": "CaRu3B2", "space_group": "P6/mmm", "property": "plasma frequency and Fermi velocity", "method": {"name": "r²SCAN", "program": "The DFT code and BoltzTraP2 26.3.1", "known_error": "In our tests on 28 metals, its plasma frequencies missed the measured ones by 13% in the median and were mostly too high, most of all in the magnets Fe and FeSn, at 1.7 and 2.6 times the measured."}, "notes": ["BoltzTraP2 interpolated the bands from 228 irreducible k-points. The sums over the Fermi surface are at 300 K, without spin–orbit coupling. The plasma frequency is Drude's, unscreened. All electrons are taken to have one mean free path λ, which isn't calculated. Correlations that make electrons heavier are left out.", "These are the figures of the magnetic order that is given, and can change much with that order."], "caution": "The crystal's structure or ground state is in some doubt; see the notes after the results.", "values": {"plasma_frequency_eV": 4.6, "rms_fermi_velocity_1e5_m_per_s": 4.14, "resistivity_times_mean_free_path_1e-16_ohm_m2": 11.1, "lowest_plasma_frequency_eV": 3.71, "highest_plasma_frequency_eV": 5.98, "resistivity_times_mean_free_path_along_best_axis_1e-16_ohm_m2": 6.84, "resistivity_times_mean_free_path_along_worst_axis_1e-16_ohm_m2": 16.0, "spin_polarisation_of_current_percent": 12}, "structure": {"cell": {"a": 5.583, "c": 2.929}, "sites": [["Ca", "1a", 0, 0, 0], ["Ru", "3g", 0.5, 0, 0.5], ["B", "2c", "1/3", "2/3", 0]], "relaxed_in": "r²SCAN", "starting_structure": "a calculated one, made by putting other elements into a structure from the Materials Project or the Crystallography Open Database and relaxing it with the learned potential PET-OMat"}, "ground_state": {"method": "r²SCAN", "program": "dft", "energy_above_hull_meV_per_atom": 59, "magnetic_order": "ferromagnetic", "kind_of_order_is_decided_in_this_method": false}, "notes_on_the_results": {"notes": ["The plasma frequency is 3.71 eV in the ab plane and 5.98 along c, with a root mean square of 4.60.", "The resistivity times λ is 16.0 × 10⁻¹⁶ Ω m² in the ab plane and 6.84 along c, with a harmonic mean of 11.1.", "The mean plasma frequency is 3.44 eV for the majority spin and 3.05 eV for the minority spin, which add in squares. In these sums the two spins have 0.16 and 0.47 states per eV and atom, with root-mean-square velocities of 6.20 and 3.17 × 10⁵ m/s. With one relaxation time, the current's spin polarisation is 12%, in favour of the majority spin.", "The remaining notes are on the crystal's structure and ground state.", "The magnetic order is undecided, since the lowest states are too close to rank with confidence. DFT often gives a metal weak moments that the real one lacks, so this one's may not be real.", "The ground state leaves out spin–orbit coupling, which is strong on Ru, and can change or remove the moments, and with them the order and any gap."]}, "run_times": {"this_property": ["r²SCAN single point with band energies, 3 runs (6 atoms, 1,700 k-points, spin-polarised): from 11 s (bands at 108 k-points) to 15 s (bands at 320 k-points) on 16 vCPUs (AMD EPYC), summing to 37 s.", "BoltzTraP2, band interpolation and Boltzmann transport, 2 runs (6 atoms, 12 bands): 13 s (108 irreducible k-points) and 14 s (228 irreducible k-points) on 4 vCPUs (AMD EPYC).", "Together these used 12 vCPU-minutes."]}}